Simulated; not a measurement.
{"formula": "Ag2ZrTeO6", "space_group": "R-3", "property": "band gap under pressure", "method": {"name": "r²SCAN, from cells of slightly less and more volume with the shape and atoms relaxed, at 0 K", "program": "dft", "known_error": "In our tests of r²SCAN on nine mostly stiff crystals without moments, the gap's dE/d ln V was on average 1.0 eV from the measured one and its dE/dP 7 meV per GPa, though a soft crystal's error per GPa can be many times that."}, "notes": ["The slopes leave out spin–orbit coupling, which can change them.", "The remaining notes are on the crystal's structure and ground state.", "r²SCAN puts Cu's and Ag's filled d levels too high, so such a compound's gap is typically 0.8 to 1.5 eV too narrow, and can close."], "values": {"gap_slope_with_pressure_meV_per_GPa": 23.8, "gap_slope_with_log_volume_eV": -4.24, "least_direct_gap_slope_with_log_volume_eV": -4.31, "hydrostatic_bulk_modulus_GPa": 178}, "structure": {"cell": {"a": 5.553, "c": 13.817}, "sites": [["Ag", "6c", 0, 0, 0.2497], ["Zr", "3a", 0, 0, 0], ["Te", "3b", 0, 0, 0.5], ["O", "18f", 0.0159, 0.438, 0.2467]], "relaxed_in": "r²SCAN", "starting_structure": "a calculated one, made by putting other elements into a structure from the Materials Project or the Crystallography Open Database and relaxing it with the learned potential PET-OMat"}, "ground_state": {"method": "r²SCAN", "program": "dft", "energy_above_hull_meV_per_atom": 2, "band_gap_eV": 2.28, "band_gap_with_spin_orbit_eV": 2.24, "magnetic_order": "none"}, "notes_on_the_results": {"notes": ["With 2% less and more volume (steps of 0.02 in ln V), and the shape and atoms relaxed, the pressure changes by +3.71 and −3.39 GPa, which is a bulk modulus of 178 GPa. Each 1% of volume changes a by 0.31% and c by 0.38%.", "The r²SCAN gap changes by +86 meV when squeezed and by −84 meV when stretched, so dE/d ln V is −4.24 eV and dE/dP is 23.8 meV per GPa.", "The least direct gap changes by +87 meV when squeezed and by −86 meV when stretched, so its dE/d ln V is −4.31 eV and its dE/dP is 24.3 meV per GPa."]}, "run_times": {"this_property": ["r²SCAN relaxation in a fixed cell, 5 runs (10 atoms, 7×7×7 k-mesh): from 6 s (1 step) to 11 s (4 steps) on 16 vCPUs (AMD EPYC), summing to 43 s.", "r²SCAN single point with band energies, 3 runs (10 atoms, 4×4×4 k-mesh, bands at 47 k-points): 7 to 8 s each on 4 vCPUs (AMD EPYC), summing to 23 s.", "Together these used 13 vCPU-minutes."]}}